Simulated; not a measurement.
{"formula": "AgHg2InSe4", "space_group": "Cm", "property": "Seebeck coefficient against doping and temperature", "of": {"carriers": "electrons"}, "method": {"name": "Boltzmann equation at a constant relaxation time, on r²SCAN's bands with spin–orbit coupling and without rVV10", "program": "The DFT code and BoltzTraP2 26.3.1", "known_error": "In our tests on six undoped semimetals at 300 K, it had the wrong sign in four, and missed the measured coefficients by 9 to 177 μV/K. In later tests with the DFT code on ScAs and WSi₂, whose bands overlap by over 1 eV, it had the right signs, and missed their small coefficients by up to 7 μV/K. In our tests on 18 doped crystals with gaps under 1 eV in r²SCAN, it missed 76 measured coefficients by 24 μV/K in the median, and nine in ten by under 100."}, "notes": ["BoltzTraP2 interpolated the bands from 328 k-points that symmetry leaves distinct, and misses further points near the edges by about 1 meV.", "The undoped values hang on the gap, and the coefficient above all on the assumption that electrons and holes have the same relaxation time.", "Each mass is that of one parabolic band with as many electrons and the same conductivity or Seebeck coefficient. Those are of the electrons alone, and count the undoped crystal's own among them.", "The values without an axis are for grains of all orientations side by side. In so low a symmetry the axes are the conductivity's principal ones, which are found anew at each doping and temperature.", "While one sign of carrier conducts, the coefficient depends on how the relaxation time changes with energy, and not on its length. The second set of values has scattering in proportion to the density of states, which in doped crystals missed measurements by more, nearly always falling short, and sometimes had the wrong sign.", "Doping only moves the Fermi level in the static crystal's bands, which is crude at 10²¹ per cm³. Phonon drag and polarons are left out, and whether the crystal can be so doped or so heated isn't calculated.", "The remaining notes are on the crystal's structure and ground state.", "r²SCAN+rVV10 puts Cu's and Ag's filled d levels too high, so such a compound's gap is typically 0.6 to 1.1 eV too narrow, and can close."], "caution": "Some of these results are doubtful; see the notes after them.", "structure": {"cell": {"a": 15.786, "b": 4.29, "c": 7.438, "beta": 116.58}, "sites": [["Ag", "2a", 0, 0, 0], ["Hg", "2a", 0.2285, 0, 0.8406], ["Hg", "2a", 0.7594, 0, 0.4211], ["In", "2a", 0.4927, 0, 0.4447], ["Se", "2a", 0.0417, 0, 0.6841], ["Se", "2a", 0.3079, 0, 0.2674], ["Se", "2a", 0.57, 0, 0.2079], ["Se", "2a", 0.8151, 0, 0.8065]], "relaxed_in": "r²SCAN+rVV10", "starting_structure": "a calculated one, made by putting other elements into a structure from the Materials Project or the Crystallography Open Database and relaxing it with the learned potential PET-OMat"}, "values": {"net_doping_per_cm3": [1e+18, 1e+19, 1e+20, 1e+21], "seebeck_coefficient_microvolt_per_K": {"300 K": [-46, -64, -21, null], "600 K": [-40, -65, -43, null], "900 K": [-43, -58, -63, null]}, "seebeck_coefficient_with_scattering_by_density_of_states_microvolt_per_K": {"300 K": [-105, -38, -1, null], "600 K": [-75, -56, -3, null], "900 K": [-62, -54, -7, null]}, "seebeck_coefficient_by_axis_microvolt_per_K": {"best conducting": {"300 K": [-8, -48, -20, null], "600 K": [19, -24, -39, null], "900 K": [25, 0, -57, null]}, "second": {"300 K": [-102, -77, -22, null], "600 K": [-102, -100, -44, null], "900 K": [-107, -106, -65, null]}, "third": {"300 K": [-91, -78, -23, null], "600 K": [-96, -98, -46, null], "900 K": [-102, -103, -68, null]}}, "conductivity_over_relaxation_time_1e18_per_ohm_m_s": {"300 K": [1.1, 2.3, 13, null], "600 K": [2.7, 3.2, 12, null], "900 K": [4.5, 4.9, 12, null]}, "conductivity_over_relaxation_time_by_axis_1e18_per_ohm_m_s": {"best conducting": {"300 K": [1.9, 3.3, 14, null], "600 K": [4.1, 4.4, 13, null], "900 K": [6.4, 6.5, 13, null]}, "second": {"300 K": [0.79, 2.0, 13, null], "600 K": [2.2, 2.8, 13, null], "900 K": [3.8, 4.3, 12, null]}, "third": {"300 K": [0.66, 1.7, 11, null], "600 K": [1.9, 2.4, 11, null], "900 K": [3.3, 3.7, 11, null]}}, "undoped_seebeck_coefficient_microvolt_per_K": {"300 K": -31, "600 K": -36, "900 K": -42}, "undoped_seebeck_coefficient_with_scattering_by_density_of_states_microvolt_per_K": {"300 K": -112, "600 K": -77, "900 K": -63}, "undoped_seebeck_coefficient_by_axis_microvolt_per_K": {"best conducting": {"300 K": 10, "600 K": 25, "900 K": 28}, "second": {"300 K": -95, "600 K": -102, "900 K": -107}, "third": {"300 K": -81, "600 K": -95, "900 K": -102}}, "undoped_conductivity_over_relaxation_time_1e18_per_ohm_m_s": {"300 K": 1.1, "600 K": 2.7, "900 K": 4.5}, "undoped_conductivity_over_relaxation_time_by_axis_1e18_per_ohm_m_s": {"best conducting": {"300 K": 1.9, "600 K": 4.1, "900 K": 6.4}, "second": {"300 K": 0.73, "600 K": 2.1, "900 K": 3.8}, "third": {"300 K": 0.61, "600 K": 1.8, "900 K": 3.3}}, "undoped_carriers_of_each_sign_per_cm3": {"300 K": 3.4e+18, "600 K": 1.1e+19, "900 K": 2.2e+19}, "fermi_level_above_the_conduction_band_bottom_eV": {"300 K": [0.04, 0.11, 0.46, null], "600 K": [0.1, 0.13, 0.46, null], "900 K": [0.16, 0.18, 0.44, null]}, "conductivity_mass_in_electron_masses": {"300 K": [0.11, 0.12, 0.23, null], "600 K": [0.14, 0.14, 0.23, null], "900 K": [0.16, 0.17, 0.24, null]}, "seebeck_mass_in_electron_masses": {"300 K": [0.13, 0.11, 0.15, null], "600 K": [0.12, 0.12, 0.15, null], "900 K": [0.12, 0.13, 0.16, null]}, "highest_power_factor_over_relaxation_time_1e10_W_per_m_K2_s": {"300 K": 0.96, "600 K": 2.5, "900 K": 4.8}, "doping_at_that_power_factor_per_cm3": {"300 K": 9e+18, "600 K": 4e+19, "900 K": 9e+19}, "seebeck_coefficient_at_that_power_factor_microvolt_per_K": {"300 K": -67, "600 K": -62, "900 K": -65}, "gap_of_these_bands_eV": 0.01}, "ground_state": {"method": "r²SCAN+rVV10", "program": "dft", "energy_above_hull_meV_per_atom": 29, "magnetic_order": "none"}, "notes_on_the_results": {"notes": ["The undoped crystal's own electrons and holes change the coefficient by 10 μV/K or more up to 10¹⁸ per cm³ at 300 K, up to 10¹⁹ at 600 K and up to 10¹⁹ at 900 K, and the second set's often at heavier doping and lower temperature too. Those values hang on the gap, and on giving electrons and holes the same relaxation time. r²SCAN usually makes a gap too narrow. HSE06 gives these bands a gap of 0.23 eV.", "The bands have next to no gap or overlap, against a gap or overlap of under 0.05 eV without spin–orbit coupling. A narrow gap or an overlap can change much with the method, and these results with it.", "Within 0.3 eV of their bottom, the conduction bands have minima at Γ (one valley).", "If the real crystal has a gap, even HSE06 may leave it too narrow or closed, since the structure was relaxed without one, which can move the bonds that set it.", "A null Seebeck coefficient at one doping is where the Fermi level would lie over 0.5 eV beyond the gap, which wasn't calculated.", "The highest power factor is sought among the dopings of 10¹⁷ to 10²¹ per cm³ that give the coefficient the carriers' own sign, and leave the Fermi level within 0.5 eV of the gap. At 300, 600 and 900 K its coefficient is under 100 μV/K in size, so the carriers' own conduction of heat would leave a poor thermoelectric."]}, "run_times": {"this_property": ["r²SCAN single point, 2 runs (8 atoms): 12 s (48 k-points) and 27 s (200 k-points) on 4 vCPUs (AMD EPYC).", "r²SCAN single point (8 atoms, 432 k-points): 18 s on 16 vCPUs (AMD EPYC).", "r²SCAN single point with band energies (8 atoms, 192 k-points, bands at 283 k-points): 22 s on 16 vCPUs (AMD EPYC).", "r²SCAN single point with band energies, 2 runs (8 atoms, 192 k-points): 32 s (bands at 16 k-points) and 34 s (bands at 22 k-points) on 4 vCPUs (AMD EPYC).", "r²SCAN+SOC single point with band energies, 4 runs (8 atoms, 240 k-points): from 50 s (bands at 70 k-points) to 82 s (bands at 117 k-points) on 16 vCPUs (AMD EPYC), summing to 4.0 min.", "BoltzTraP2, band interpolation and Boltzmann transport (8 atoms, 14 bands, 328 irreducible k-points): 27 s on 4 vCPUs (AMD EPYC).", "BoltzTraP2, band interpolation and search for valleys (8 atoms, 14 bands, 328 irreducible k-points): 15 s on 4 vCPUs (AMD EPYC).", "Together these used 85 vCPU-minutes."]}}